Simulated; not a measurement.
{"formula": "Sb2O2(CO3)", "space_group": "Cm", "property": "Bader charges", "method": {"name": "r²SCAN+rVV10, with Bader's analysis of the density", "program": "our DFT code", "known_error": "In our tests on over 100 crystals, our DFT code's and VASP's mean charges of an element differed by 0.01 e in the median, and by about 0.3 e at most, in perchlorates, where our DFT code's match a calculation with all the electrons."}, "notes": ["A Bader charge is not an oxidation state: in a salt it's usually smaller, and in an alloy it also counts how the atoms share the space.", "Our own script averages the atoms' charges, and gives any maximum of the density on a bond between two like atoms of a non-metal or metalloid to those atoms.", "The values leave out spin–orbit coupling.", "The remaining notes are on the crystal's structure and ground state.", "The gap in r²SCAN+rVV10 is typically 20 to 30% too narrow, by our tests."], "structure": {"cell": {"a": 5.548, "b": 12.503, "c": 4.148, "beta": 128.42}, "sites": [["Sb", "4b", 0, 0.1573, 0], ["C", "2a", 0.4412, 0, 0.759], ["O", "2a", 0.7044, 0, 0.0999], ["O", "4b", 0.3082, 0.0911, 0.5891], ["O", "4b", 0.3671, 0.2503, 0.2397]], "relaxed_in": "r²SCAN+rVV10", "starting_structure": "a calculated one from the Alexandria database"}, "values": {"mean_charges_e": {"Sb": 2.02, "C": 2.36, "O": -1.28}, "mean_basin_volumes_Å3": {"Sb": 19.4, "C": 3.4, "O": 14.1}}, "ground_state": {"method": "r²SCAN+rVV10", "program": "our DFT code", "energy_above_hull_meV_per_atom": 57, "magnetic_order": "none"}, "run_times": {"this_property": ["Our DFT code, r²SCAN+rVV10 single point with Bader charges (8 atoms, 320 k-points): 26 s on 4 vCPUs (AMD EPYC)."]}}